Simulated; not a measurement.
{"formula": "Sr2MnTaO6", "space_group": "C2/m", "property": "magnetic ordering temperature, exchange couplings and magnons", "method": {"name": "r²SCAN+U (U = 1.7 eV on Mn) fit to collinear orders' energies, with a classical Monte Carlo", "program": "The DFT code and UppASD 6.0.2", "known_error": "On oxides and fluorides with a U it was mostly too low, and came within a quarter of the measured ordering temperature for 7 of 9 in our first test but only 1 of 11 in a second, where it gave 0.1 to 2 times the measured one, and it was far too high for a ferromagnetic iodide."}, "notes": ["These values belong to the calculated collinear order, which may well not be the real one, and another order would have others.", "The couplings are from the energies of collinear orders, with the relaxed crystal held. 21 runs were made, in cells of up to 40 atoms. The k-meshes have 36 to 75 points.", "The model leaves out anisotropy, which can hold a collinear order against a small gain.", "The Curie–Weiss temperature is much rougher than an ordering temperature, and can have the wrong sign where couplings compete.", "A coupling's neighbours are the number of such pairs that an atom of its first site has, on average.", "With the same couplings, quantum spins S would have mean-field and Curie–Weiss temperatures (S + 1)/S times as large as these classical ones.", "With a U the couplings and magnons may still be too strong. Classical spins order too low, which can hide that in the temperature.", "The values leave out spin–orbit coupling.", "The remaining notes are on the crystal's structure and ground state.", "In our tests on oxides, the gap in r²SCAN with a U missed measured ones by 0.5 eV on average, and was about as often too wide as too narrow.", "r²SCAN+U can choose the wrong magnetic order, or give one to a crystal that really has none.", "With a U, an order of the d orbitals can distort a crystal far more than it really does."], "caution": "Some of these results are doubtful; see the notes after them.", "values": {"neel_temperature_K": null, "mean_field_temperature_K": null, "curie_weiss_temperature_K": -47, "model_keeps_the_order": false, "magnon_bandwidth_meV": null, "mean_spins_with_what_they_induce_μB": {"Mn": 4.0}, "chief_couplings": [{"pair": "Mn–Mn", "distance_Å": 5.49, "neighbours": 2, "spins": "opposed", "J_meV": -1.81}, {"pair": "Mn–Mn", "distance_Å": 5.51, "neighbours": 2, "spins": "opposed", "J_meV": -1.53}, {"pair": "Mn–Mn", "distance_Å": 5.67, "neighbours": 2, "spins": "parallel", "J_meV": -0.51}, {"pair": "Mn–Mn", "distance_Å": 5.67, "neighbours": 2, "spins": "opposed", "J_meV": -0.5}, {"pair": "Mn–Mn", "distance_Å": 5.71, "neighbours": 2, "spins": "parallel", "J_meV": -0.75}, {"pair": "Mn–Mn", "distance_Å": 5.71, "neighbours": 2, "spins": "opposed", "J_meV": -0.74}, {"pair": "Mn–Mn", "distance_Å": 7.78, "neighbours": 2, "spins": "parallel", "J_meV": -1.14}, {"pair": "Mn–Mn", "distance_Å": 7.78, "neighbours": 2, "spins": "parallel", "J_meV": 0.88}]}, "structure": {"cell": {"a": 9.932, "b": 5.487, "c": 5.512, "beta": 123.24}, "sites": [["Sr", "4i", 0.251, 0, 0.758], ["Mn", "2a", 0, 0, 0], ["Ta", "2d", 0, 0.5, 0.5], ["O", "4i", 0.2658, 0, 0.3173], ["O", "8j", 0.027, 0.2462, 0.7808]], "relaxed_in": "r²SCAN+U (U = 1.7 eV on Mn)", "starting_structure": "a calculated one from the Materials Project"}, "ground_state": {"method": "r²SCAN+U", "program": "dft", "energy_above_hull_meV_per_atom": 0, "magnetic_order": "antiferromagnetic"}, "notes_on_the_results": {"notes": ["Some of its fitted couplings may be false, so none of these values can be relied on.", "They are fitted to E = −Σ J e·e over pairs of unit vectors, so a positive J favours parallel spins. There are 8 couplings, out to 7.8 Å, which take in those of longer bonds. The fit misses the energies by 0.02 meV per spin, where those energies span 9.2 meV per spin.", "All of one atom's couplings add up to: Mn +6.14 meV. In such a sum each counts as positive where it favours this order. In the model, parallel spins lie 9.2 meV per spin above this order, with the structure held.", "Cooled in UppASD, the model ends in a spiral or canted state, 0.70 meV per spin below this order. That gain is 18.7% of the cooled state's energy. In that state the Mn–Mn pairs at 5.49 Å that are opposed in this order have a mean cosine of −0.46, and the Mn–Mn pairs at 7.78 Å that are parallel in this order have a mean cosine of +0.22.", "In a classical Monte Carlo (UppASD) the cooled state orders at 16 K, against 29 K in mean field. Since that state isn't the collinear order that was calculated, neither of its temperatures is given as a value.", "The fit has strong couplings of opposite signs at about 7.8 Å. They may stand in for a longer bond that it lacks, in which case its ordering temperature and magnons may be far off.", "The remaining notes are on the crystal's structure and ground state.", "The crystal's relaxation began in space group Fm-3m with 10 atoms in the primitive cell, and didn't keep that symmetry."]}, "run_times": {"this_property": ["r²SCAN+U single point, 21 runs (spin-polarised): from 8 s (20 atoms, 75 k-points) to 73 s (40 atoms, 50 k-points) on 16 vCPUs, summing to 16 min.", "UppASD, classical Heisenberg Monte Carlo temperature scan with the model's ground state (2 spins and 16 couplings per cell, supercells of some thousands of spins): 42 s on 16 vCPUs (AMD EPYC).", "Together these used 4.3 vCPU-hours."]}}